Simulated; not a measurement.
{"material": "NbO on Ge(111)", "family": "metallic compounds on silicon and germanium", "design": {"semiconductor": "Ge", "face": "(111)", "contact": "NbO"}, "name": "NbO on Ge(111)", "semiconductor": "Ge", "semiconductor_face": "(111)", "contact": "NbO", "contact_structure": "relaxed from COD 1010410", "contact_space_group": "Pm-3m", "spin": "none, so any magnetic order is left out", "terminating_element": null, "segregated_element": null, "method": "Periodic cells of alternating semiconductor and contact, each with two interfaces and its own orientation of the contact, which takes the strain. The learned potential PET-MAD chose each cell's endings and arrangement. Our DFT code then relaxed all but the semiconductor's middle in r²SCAN (PAW, 480 eV). A barrier joins r²SCAN's Fermi level to the bulk's HSE06 band edges through the electrostatic potential in that middle, with spin–orbit coupling in the valence edge. It and the interface energy are means of the cell's two interfaces. The interface energy is against the bulk semiconductor and the strained contact, whose strain energy is the learned potential's, at the chemical potentials given, which are in the middle of any range that is left free, and against the pure element for any added atoms. That with no reservoir has each cell at the potentials that favour it least, of those that the two crystals allow. A relaxation has settled once its forces are under 0.12 eV/Å and the next step promises under 0.03 eV, or once they are under 0.35 eV/Å and two steps have gained under 0.03 eV.", "check_against_measurements": {"summary": "This method failed its comparison with measurements on such contacts. Against published barriers of 12 compound contacts on Si and Ge, half of them sputtered nitrides and most with one reading, it was 0.30 eV off (root mean square). The difference between two contacts was 0.36 eV off, which is worse than the 0.26 eV of predicting none, and had the right sign in only 7 of 18 pairs that differ by 0.2 eV or more. Three of the nitrides, including the worst miss, had an amorphous layer at the interface, which the calculation lacks, but it fails without them too. SiGe and interface energies are unchecked. So these values are this method's, and aren't known to be a real contact's.", "properties": {}}, "known_limit": "In the comparison with measurements, six of the seven contacts on Ge whose electron barriers were calculated under 0.35 eV measure 0.49 to 0.60 eV. So a low calculated electron barrier on Ge, or a high one for holes, is probably not a real contact's.", "notes": ["every interface is clean and at 0 K; the search lets the outer 3 to 4 Å of each crystal mix, which for a reactive metal can take up most or all of the contact, as that may be only 11 Å thick", "the search is short and can miss the lowest arrangement, and the barriers have no image lowering or band bending", "the k-mesh is shifted to leave out the zone's centre, so states at a band's very edge aren't sampled; a negative barrier means that the Fermi level lies in the band, and its size is rough", "VASP supplied the band edges' small steps from the k-mesh to the true extrema, and the spin–orbit shift"], "caution": "Some of these results are doubtful; see the notes after them.", "electron_barrier_eV": 0.58, "hole_barrier_eV": 0.07, "hse06_band_gap_eV": 0.65, "interface_energy_J_per_m2": 0.24, "interface_energy_with_no_reservoir_J_per_m2": 2.24, "values_are": "means over the cells", "cells_without_a_result": 0, "barrier_standard_error_eV": 0.1, "barrier_standard_error_is": "from the difference between a cell's two interfaces", "chemical_potentials_against_the_elements_eV": {"Ge": 0.0, "Nb": -2.22, "O": -2.22}, "cells": [{"contact_face": "(111)", "contact_strains_percent": [2.8, 2.8], "area_angstrom2": 97.6, "formula": "Ge97Nb43O54", "electron_barrier_eV": 0.58, "hole_barrier_eV": 0.07, "interface_energy_J_per_m2": 0.2, "rough_electron_barriers_at_the_semiconductors_upper_and_lower_faces_from_the_field_in_its_middle_eV": [0.77, 0.4], "k_mesh": [4, 4, 1], "largest_force_eV_per_angstrom": 0.112, "relaxation_settled": true, "thickest_mixed_layer_angstrom": 0.0, "contact_atoms": 97, "contact_atoms_over_3.6_angstrom_from_the_semiconductors": 62, "structure_from_the_learned_potential": {"lattice_angstrom": [[-2.007, 10.427, 0.0], [-8.027, -6.951, 0.0], [-0.87, -6.213, 35.755]], "species": ["O", "O", "O", "O", "O", "O", "O", "O", "O", "O", "Nb", "Nb", "Nb", "Nb", "Nb", "Nb", "Nb", "Nb", "O", "O", "O", "O", "O", "O", "O", "O", "Ge", "Ge", "Ge", "Ge", "Ge", "Ge", "Ge", "Ge", "Ge", "Ge", "Ge", "Ge", "Ge", "Ge", "Ge", "Ge", "Ge", "Ge", "Ge", "Ge", "Ge", "Ge", "Ge", "Ge", "Ge", "Ge", "Ge", "Ge", "Ge", "Ge", "Ge", "Ge", "Ge", "Ge", "Ge", "Ge", "Ge", "Ge", "Ge", "Ge", "Ge", "Ge", "Ge", "Ge", "Ge", "Ge", "Ge", "Ge", "Ge", "Ge", "Ge", "Ge", "Ge", "Ge", "Ge", "Ge", "Ge", "Ge", "Ge", "Ge", "Ge", "Ge", "Ge", "Ge", "Ge", "Ge", "Ge", "Ge", "Ge", "Ge", "Ge", "Ge", "Ge", "Ge", "Ge", "Ge", "Ge", "Ge", "Ge", "Ge", "Ge", "Ge", "Ge", "Ge", "Ge", "Ge", "Ge", "Ge", "Ge", "Ge", "Ge", "Ge", "Ge", "Ge", "Ge", "Ge", "Ge", "O", "O", "O", "O", "O", "O", "O", "O", "Nb", "Nb", "Nb", "Nb", "Nb", "Nb", "Nb", "Nb", "O", "O", "O", "O", "O", "O", "O", "O", "O", "O", "Nb", "Nb", "Nb", "Nb", "Nb", "Nb", "Nb", "Nb", "Nb", "O", "O", "O", "O", "O", "O", "O", "O", "O", "Nb", "Nb", "Nb", "Nb", "Nb", "Nb", "Nb", "Nb", "Nb", "O", "O", "O", "O", "O", "O", "O", "O", "O", "Nb", "Nb", "Nb", "Nb", "Nb", "Nb", "Nb", "Nb", "Nb"], "cartesian_positions_angstrom": [[-1.768, 0.523, -14.452], [-1.733, 8.674, -14.426], [-6.804, -5.728, -14.413], [-3.898, 2.956, -14.389], [-4.702, 0.081, -14.4], [-5.836, 5.293, -14.376], [-5.804, -2.855, -14.375], [-7.804, -0.57, -14.357], [-2.769, 5.78, -14.272], [-0.716, 3.533, -14.402], [-7.192, 4.239, -13.134], [-4.984, 1.743, -13.073], [-3.02, -0.357, -13.055], [-2.942, 7.593, -13.091], [-4.203, -3.411, -13.128], [-8.149, 1.146, -13.09], [-1.06, 5.382, -12.992], [-7.105, -4.123, -12.988], [-4.155, -1.646, -12.296], [-6.446, 0.859, -12.236], [-8.527, 2.982, -12.168], [-4.446, 6.651, -12.15], [-7.562, -2.447, -12.17], [-1.247, -1.027, -12.129], [-5.606, 3.471, -12.146], [-8.302, -5.311, -12.003], [-0.02, 0.033, -11.246], [-3.437, 1.281, -11.078], [-2.328, 3.533, -11.193], [-9.228, 0.007, -11.015], [-5.449, -4.309, -11.026], [-3.597, 5.795, -10.711], [-5.722, 4.42, -10.58], [-3.97, 0.109, -8.857], [-8.113, -0.024, -8.761], [-5.996, -3.512, -8.715], [-1.983, 3.5, -8.712], [-0.024, -0.007, -8.649], [-4.024, 6.908, -8.521], [-6.028, 3.412, -8.409], [-4.033, -2.252, -7.887], [-6.036, 1.054, -7.855], [-8.016, -2.317, -7.85], [-2.022, 1.196, -7.811], [-2.007, 8.099, -7.78], [-8.049, 4.638, -7.769], [-3.984, 4.587, -7.688], [-8.027, -2.317, -5.325], [-2.007, 8.11, -5.325], [-6.02, 1.158, -5.325], [-8.027, 4.634, -5.325], [-2.007, 1.158, -5.325], [-4.013, 4.634, -5.325], [-4.013, -2.317, -5.325], [-6.02, -1.158, -4.506], [-8.027, 2.317, -4.506], [-4.013, 2.317, -4.506], [-6.02, 5.793, -4.506], [-8.027, -4.634, -4.506], [-2.007, 5.793, -4.506], [-2.007, -1.158, -4.506], [-6.02, -1.158, -2.048], [-8.027, 2.317, -2.048], [-4.013, 2.317, -2.048], [-6.02, 5.793, -2.048], [-8.027, -4.634, -2.048], [-2.007, 5.793, -2.048], [-2.007, -1.158, -2.048], [-4.013, 0.0, -1.229], [-6.02, 3.476, -1.229], [-2.007, 3.476, -1.229], [-4.013, 6.951, -1.229], [-6.02, -3.476, -1.229], [-8.027, 0.0, -1.229], [-2.007, 10.427, -1.229], [-4.013, 0.0, 1.229], [-6.02, 3.476, 1.229], [-2.007, 3.476, 1.229], [-4.013, 6.951, 1.229], [-6.02, -3.476, 1.229], [-8.027, 0.0, 1.229], [0.0, 0.0, 1.229], [-2.007, 1.158, 2.048], [-4.013, 4.634, 2.048], [-8.027, -2.317, 2.048], [-2.007, 8.11, 2.048], [-4.013, -2.317, 2.048], [-6.02, 1.158, 2.048], [-8.027, 4.634, 2.048], [-2.007, 1.158, 4.506], [-4.013, 4.634, 4.506], [-8.027, -2.317, 4.506], [-2.007, 8.11, 4.506], [-4.013, -2.317, 4.506], [-6.02, 1.158, 4.506], [-8.027, 4.634, 4.506], [-8.027, -4.634, 5.325], [-2.007, 5.793, 5.325], [-6.02, -1.158, 5.325], [-8.027, 2.317, 5.325], [-2.007, -1.158, 5.325], [-4.013, 2.317, 5.325], [-6.02, 5.793, 5.325], [-6.004, 5.851, 7.697], [-2.15, 5.816, 7.766], [-4.002, 2.282, 7.772], [-8.068, -4.645, 7.807], [-8.043, 2.327, 7.812], [-1.984, -1.256, 7.822], [-5.964, -1.2, 7.944], [-6.001, 3.502, 8.466], [-8.098, -0.047, 8.544], [-2.079, 3.532, 8.667], [-6.044, -3.587, 8.7], [-10.029, 3.47, 8.697], [-3.878, 0.011, 8.741], [-4.079, 6.896, 8.882], [-5.681, 4.737, 10.602], [-2.519, 0.659, 10.945], [-2.931, 4.157, 10.956], [-6.061, -4.481, 11.054], [-8.347, -0.165, 11.076], [-7.558, -6.467, 11.106], [-8.011, -1.79, 11.867], [-2.159, -0.926, 11.904], [-1.875, 7.301, 11.908], [-7.083, 0.818, 11.945], [-5.95, 3.487, 11.946], [-4.888, 6.703, 11.956], [-3.996, 1.236, 11.984], [-5.082, -1.505, 12.1], [-1.175, 3.855, 12.988], [-6.5, -2.644, 13.023], [-3.313, 6.188, 12.944], [-3.268, -2.173, 13.037], [-4.335, 2.965, 13.058], [-2.502, 8.966, 13.066], [-5.406, 0.338, 13.103], [-7.24, 2.553, 13.145], [-7.679, -4.177, 14.062], [-2.585, 2.488, 14.169], [-4.702, -3.321, 14.178], [-1.651, 5.436, 14.183], [-4.568, 4.818, 14.178], [-8.722, 1.472, 14.258], [-6.688, -0.901, 14.287], [-7.584, 4.24, 14.26], [-0.766, 0.151, 14.278], [-3.752, -0.415, 14.317], [-7.98, -2.189, 15.31], [-5.935, 3.609, 15.347], [-2.026, -1.064, 15.373], [-6.96, 0.875, 15.377], [-4.955, 6.577, 15.319], [-1.067, 1.768, 15.401], [-2.078, 7.208, 15.301], [-5.892, -4.552, 15.364], [-4.04, 1.364, 15.375], [-3.336, 5.986, 16.574], [-7.342, -5.631, 16.562], [-5.326, 0.216, 16.637], [-4.292, 3.077, 16.631], [-2.35, 8.844, 16.63], [-6.36, -2.74, 16.58], [-1.301, 3.648, 16.56], [-7.291, 2.522, 16.646], [-3.347, -2.187, 16.638], [-2.618, 2.573, 17.82], [-8.687, 1.448, 17.879], [-4.733, -3.212, 17.851], [-1.745, 5.331, 17.842], [-7.754, 4.193, 17.837], [-3.746, -0.515, 17.919], [-4.533, 4.776, 17.872], [-0.553, 0.148, 17.852], [-6.578, -1.013, 17.854], [-5.984, 3.641, 18.963], [-1.976, -0.994, 19.021], [-8.036, -2.122, 18.954], [-6.977, 0.765, 19.0], [-5.036, 6.532, 19.014], [-0.956, 1.916, 19.003], [-3.966, 1.302, 18.968], [-1.984, 7.133, 18.983], [-6.061, -4.436, 18.998], [-5.282, 0.088, 20.189], [-3.347, 5.787, 20.144], [-7.295, -5.699, 20.167], [-4.237, 3.1, 20.141], [-2.172, 8.968, 20.115], [-6.308, -2.623, 20.166], [-7.396, 2.559, 20.155], [-3.519, -2.15, 20.198], [-1.394, 3.697, 20.143]]}, "structure_relaxed_in_r2scan": {"lattice_angstrom": [[-2.007, 10.427, 0.0], [-8.027, -6.951, 0.0], [-0.771, -6.171, 35.644]], "species": ["O", "O", "O", "O", "O", "O", "O", "O", "O", "O", "Nb", "Nb", "Nb", "Nb", "Nb", "Nb", "Nb", "Nb", "O", "O", "O", "O", "O", "O", "O", "O", "Ge", "Ge", "Ge", "Ge", "Ge", "Ge", "Ge", "Ge", "Ge", "Ge", "Ge", "Ge", "Ge", "Ge", "Ge", "Ge", "Ge", "Ge", "Ge", "Ge", "Ge", "Ge", "Ge", "Ge", "Ge", "Ge", "Ge", "Ge", "Ge", "Ge", "Ge", "Ge", "Ge", "Ge", "Ge", "Ge", "Ge", "Ge", "Ge", "Ge", "Ge", "Ge", "Ge", "Ge", "Ge", "Ge", "Ge", "Ge", "Ge", "Ge", "Ge", "Ge", "Ge", "Ge", "Ge", "Ge", "Ge", "Ge", "Ge", "Ge", "Ge", "Ge", "Ge", "Ge", "Ge", "Ge", "Ge", "Ge", "Ge", "Ge", "Ge", "Ge", "Ge", "Ge", "Ge", "Ge", "Ge", "Ge", "Ge", "Ge", "Ge", "Ge", "Ge", "Ge", "Ge", "Ge", "Ge", "Ge", "Ge", "Ge", "Ge", "Ge", "Ge", "Ge", "Ge", "Ge", "Ge", "O", "O", "O", "O", "O", "O", "O", "O", "Nb", "Nb", "Nb", "Nb", "Nb", "Nb", "Nb", "Nb", "O", "O", "O", "O", "O", "O", "O", "O", "O", "O", "Nb", "Nb", "Nb", "Nb", "Nb", "Nb", "Nb", "Nb", "Nb", "O", "O", "O", "O", "O", "O", "O", "O", "O", "Nb", "Nb", "Nb", "Nb", "Nb", "Nb", "Nb", "Nb", "Nb", "O", "O", "O", "O", "O", "O", "O", "O", "O", "Nb", "Nb", "Nb", "Nb", "Nb", "Nb", "Nb", "Nb", "Nb"], "cartesian_positions_angstrom": [[-1.704, 0.471, -14.459], [-1.695, 8.629, -14.432], [-6.774, -5.805, -14.44], [-3.851, 2.923, -14.376], [-4.706, 0.007, -14.377], [-5.772, 5.194, -14.383], [-5.755, -2.927, -14.394], [-7.755, -0.628, -14.398], [-2.734, 5.728, -14.304], [-0.676, 3.428, -14.49], [-7.169, 4.057, -13.194], [-5.119, 1.738, -13.128], [-2.953, -0.455, -13.098], [-3.001, 7.577, -13.136], [-4.091, -3.462, -13.192], [-8.132, 1.054, -13.123], [-1.011, 5.26, -13.054], [-7.025, -4.228, -12.999], [-4.057, -1.729, -12.297], [-6.464, 0.815, -12.164], [-8.498, 2.886, -12.132], [-4.384, 6.568, -12.106], [-7.506, -2.505, -12.28], [-1.224, -1.081, -12.091], [-5.612, 3.437, -12.071], [-8.253, -5.412, -12.077], [0.015, -0.024, -11.238], [-3.342, 1.283, -11.155], [-2.286, 3.547, -11.082], [-9.277, -0.2, -11.024], [-5.44, -4.364, -11.023], [-3.634, 5.816, -10.58], [-5.736, 4.391, -10.512], [-3.985, 0.146, -8.899], [-8.154, -0.05, -8.75], [-5.972, -3.516, -8.721], [-1.986, 3.495, -8.622], [-0.009, -0.014, -8.639], [-4.066, 6.931, -8.442], [-6.028, 3.398, -8.365], [-4.056, -2.216, -7.883], [-6.052, 1.033, -7.872], [-7.998, -2.335, -7.843], [-2.038, 1.175, -7.807], [-2.017, 8.083, -7.769], [-8.033, 4.652, -7.755], [-3.986, 4.589, -7.667], [-8.027, -2.317, -5.325], [-2.007, 8.11, -5.325], [-6.02, 1.158, -5.325], [-8.027, 4.634, -5.325], [-2.007, 1.158, -5.325], [-4.013, 4.634, -5.325], [-4.013, -2.317, -5.325], [-6.02, -1.158, -4.506], [-8.027, 2.317, -4.506], [-4.013, 2.317, -4.506], [-6.02, 5.793, -4.506], [-8.027, -4.634, -4.506], [-2.007, 5.793, -4.506], [-2.007, -1.158, -4.506], [-6.02, -1.158, -2.048], [-8.027, 2.317, -2.048], [-4.013, 2.317, -2.048], [-6.02, 5.793, -2.048], [-8.027, -4.634, -2.048], [-2.007, 5.793, -2.048], [-2.007, -1.158, -2.048], [-4.013, 0.0, -1.229], [-6.02, 3.476, -1.229], [-2.007, 3.476, -1.229], [-4.013, 6.951, -1.229], [-6.02, -3.476, -1.229], [-8.027, 0.0, -1.229], [-2.007, 10.427, -1.229], [-4.013, 0.0, 1.229], [-6.02, 3.476, 1.229], [-2.007, 3.476, 1.229], [-4.013, 6.951, 1.229], [-6.02, -3.476, 1.229], [-8.027, 0.0, 1.229], [0.0, 0.0, 1.229], [-2.007, 1.158, 2.048], [-4.013, 4.634, 2.048], [-8.027, -2.317, 2.048], [-2.007, 8.11, 2.048], [-4.013, -2.317, 2.048], [-6.02, 1.158, 2.048], [-8.027, 4.634, 2.048], [-2.007, 1.158, 4.506], [-4.013, 4.634, 4.506], [-8.027, -2.317, 4.506], [-2.007, 8.11, 4.506], [-4.013, -2.317, 4.506], [-6.02, 1.158, 4.506], [-8.027, 4.634, 4.506], [-8.027, -4.634, 5.325], [-2.007, 5.793, 5.325], [-6.02, -1.158, 5.325], [-8.027, 2.317, 5.325], [-2.007, -1.158, 5.325], [-4.013, 2.317, 5.325], [-6.02, 5.793, 5.325], [-6.037, 5.851, 7.682], [-2.128, 5.826, 7.769], [-4.006, 2.323, 7.791], [-8.078, -4.637, 7.796], [-8.007, 2.365, 7.814], [-2.001, -1.222, 7.812], [-5.958, -1.206, 7.914], [-5.982, 3.559, 8.528], [-8.061, -0.024, 8.502], [-2.056, 3.551, 8.642], [-6.062, -3.581, 8.659], [-10.011, 3.47, 8.651], [-3.899, 0.03, 8.717], [-4.11, 6.899, 8.78], [-5.742, 5.023, 10.668], [-2.436, 0.589, 10.814], [-2.738, 4.132, 10.986], [-6.135, -4.456, 11.008], [-8.201, -0.184, 10.996], [-7.457, -6.551, 11.064], [-7.847, -1.756, 11.856], [-2.07, -1.014, 11.805], [-1.742, 7.275, 11.818], [-6.928, 0.815, 11.856], [-5.8, 3.615, 11.941], [-4.877, 6.509, 11.952], [-3.853, 1.2, 11.924], [-4.94, -1.531, 12.023], [-1.005, 3.868, 12.966], [-6.369, -2.643, 12.972], [-3.152, 6.079, 12.839], [-3.157, -2.241, 12.932], [-4.18, 2.963, 12.948], [-2.366, 8.937, 12.912], [-5.259, 0.317, 13.01], [-7.108, 2.535, 13.02], [-7.49, -4.074, 14.239], [-2.419, 2.485, 14.102], [-4.608, -3.33, 14.134], [-1.505, 5.476, 14.115], [-4.414, 4.781, 14.146], [-8.579, 1.448, 14.149], [-6.542, -0.875, 14.238], [-7.423, 4.202, 14.195], [-0.642, 0.106, 14.175], [-3.629, -0.456, 14.215], [-7.851, -2.142, 15.253], [-5.806, 3.62, 15.302], [-1.914, -1.05, 15.286], [-6.884, 0.85, 15.318], [-4.87, 6.509, 15.271], [-0.961, 1.697, 15.353], [-1.885, 7.211, 15.255], [-5.673, -4.634, 15.362], [-3.822, 1.306, 15.319], [-3.187, 5.963, 16.472], [-7.202, -5.68, 16.481], [-5.184, 0.182, 16.541], [-4.164, 3.038, 16.552], [-2.211, 8.832, 16.533], [-6.196, -2.758, 16.485], [-1.161, 3.62, 16.488], [-7.167, 2.495, 16.575], [-3.195, -2.206, 16.546], [-2.471, 2.508, 17.688], [-8.547, 1.29, 17.744], [-4.556, -3.309, 17.717], [-1.562, 5.354, 17.685], [-7.576, 4.205, 17.706], [-3.529, -0.482, 17.78], [-4.494, 4.807, 17.733], [-0.499, 0.146, 17.71], [-6.455, -1.037, 17.699], [-5.862, 3.618, 18.879], [-1.835, -1.016, 18.923], [-7.88, -2.149, 18.84], [-6.851, 0.719, 18.907], [-4.89, 6.526, 18.917], [-0.827, 1.892, 18.907], [-3.821, 1.278, 18.884], [-1.847, 7.093, 18.905], [-5.887, -4.47, 18.906], [-5.139, 0.106, 20.119], [-3.219, 5.754, 20.018], [-7.176, -5.639, 20.131], [-4.178, 3.013, 20.071], [-2.047, 8.92, 19.997], [-6.225, -2.711, 20.091], [-7.226, 2.491, 20.091], [-3.374, -2.187, 20.107], [-1.175, 3.659, 20.079]]}}, {"contact_face": "(111)", "contact_strains_percent": [2.8, 2.8], "area_angstrom2": 97.6, "formula": "Ge97Nb45O56", "electron_barrier_eV": 0.58, "hole_barrier_eV": 0.08, "interface_energy_J_per_m2": 0.28, "rough_electron_barriers_at_the_semiconductors_upper_and_lower_faces_from_the_field_in_its_middle_eV": [0.5, 0.66], "k_mesh": [4, 4, 1], "largest_force_eV_per_angstrom": 0.087, "relaxation_settled": true, "thickest_mixed_layer_angstrom": 1.2, "contact_atoms": 101, "contact_atoms_over_3.6_angstrom_from_the_semiconductors": 63, "structure_from_the_learned_potential": {"lattice_angstrom": [[-2.007, 10.427, 0.0], [-8.027, -6.951, 0.0], [3.002, 2.67, 36.142]], "species": ["O", "O", "O", "O", "O", "O", "O", "O", "O", "Nb", "Nb", "Nb", "Nb", "Nb", "Nb", "Nb", "Nb", "Nb", "O", "O", "O", "O", "O", "O", "O", "O", "O", "Ge", "Ge", "Ge", "Ge", "Ge", "Ge", "Ge", "O", "Ge", "Ge", "Ge", "Ge", "Ge", "Ge", "Ge", "Ge", "Ge", "Ge", "Ge", "Ge", "Ge", "Ge", "Ge", "Ge", "Ge", "Ge", "Ge", "Ge", "Ge", "Ge", "Ge", "Ge", "Ge", "Ge", "Ge", "Ge", "Ge", "Ge", "Ge", "Ge", "Ge", "Ge", "Ge", "Ge", "Ge", "Ge", "Ge", "Ge", "Ge", "Ge", "Ge", "Ge", "Ge", "Ge", "Ge", "Ge", "Ge", "Ge", "Ge", "Ge", "Ge", "Ge", "Ge", "Ge", "Ge", "Ge", "Ge", "Ge", "Ge", "Ge", "Ge", "Ge", "Ge", "Ge", "Ge", "Ge", "Ge", "Ge", "Ge", "Ge", "Ge", "Ge", "Ge", "Ge", "Ge", "Ge", "Ge", "Ge", "Ge", "Ge", "Ge", "Ge", "Ge", "Ge", "Ge", "Ge", "Ge", "Ge", "O", "O", "O", "O", "O", "O", "O", "O", "O", "O", "Nb", "Nb", "Nb", "Nb", "Nb", "Nb", "Nb", "Nb", "Nb", "O", "O", "O", "O", "O", "O", "O", "O", "O", "Nb", "Nb", "Nb", "Nb", "Nb", "Nb", "Nb", "Nb", "Nb", "O", "O", "O", "O", "O", "O", "O", "O", "O", "Nb", "Nb", "Nb", "Nb", "Nb", "Nb", "Nb", "Nb", "Nb", "O", "O", "O", "O", "O", "O", "O", "O", "O", "Nb", "Nb", "Nb", "Nb", "Nb", "Nb", "Nb", "Nb", "Nb"], "cartesian_positions_angstrom": [[-4.488, 2.646, -14.623], [-1.533, 3.194, -14.608], [-7.546, 2.042, -14.594], [-6.495, -3.182, -14.571], [-6.525, 4.979, -14.579], [-8.533, -0.808, -14.576], [-2.518, 0.37, -14.575], [-2.481, 8.408, -14.527], [-3.519, -2.595, -14.501], [-1.025, 1.46, -13.426], [-7.094, 0.311, -13.386], [-3.211, 3.882, -13.395], [-5.069, 6.006, -13.363], [-6.279, -4.955, -13.349], [-2.245, 6.569, -13.321], [-9.18, 2.744, -13.354], [-5.195, -1.824, -13.287], [-4.299, 0.852, -13.341], [-0.859, -0.273, -12.416], [-6.943, -1.445, -12.354], [-3.938, -0.721, -12.287], [-1.784, 4.829, -12.319], [-7.893, -4.247, -12.301], [-5.892, 1.636, -12.289], [-7.734, 3.777, -12.281], [-4.912, 4.251, -12.272], [-3.834, 7.087, -12.17], [-8.188, -2.566, -11.341], [-6.2, 3.241, -11.384], [-8.816, 0.792, -11.345], [-4.908, -3.584, -11.156], [-3.032, 1.811, -10.767], [-1.659, -0.276, -10.774], [-4.665, 7.79, -10.656], [-0.027, -0.134, -10.038], [-8.093, 0.065, -8.947], [-8.034, -2.314, -7.985], [-2.031, 3.321, -8.829], [-5.91, -3.441, -8.825], [-4.005, 0.155, -8.763], [-6.064, 3.436, -8.714], [-3.988, 6.949, -8.476], [0.013, -0.001, -8.256], [-6.083, 1.126, -7.862], [-3.993, 4.551, -7.883], [-7.969, 4.717, -7.805], [-4.012, -2.226, -7.786], [-1.946, 8.047, -7.716], [-2.06, 1.176, -7.669], [-8.027, -2.317, -5.325], [-2.007, 8.11, -5.325], [-6.02, 1.158, -5.325], [-8.027, 4.634, -5.325], [-2.007, 1.158, -5.325], [-4.013, 4.634, -5.325], [-4.013, -2.317, -5.325], [-6.02, -1.158, -4.506], [-8.027, 2.317, -4.506], [-4.013, 2.317, -4.506], [-6.02, 5.793, -4.506], [-8.027, -4.634, -4.506], [-2.007, 5.793, -4.506], [-2.007, -1.158, -4.506], [-6.02, -1.158, -2.048], [-8.027, 2.317, -2.048], [-4.013, 2.317, -2.048], [-6.02, 5.793, -2.048], [-8.027, -4.634, -2.048], [-2.007, 5.793, -2.048], [-2.007, -1.158, -2.048], [-4.013, 0.0, -1.229], [-6.02, 3.476, -1.229], [-2.007, 3.476, -1.229], [-4.013, 6.951, -1.229], [-6.02, -3.476, -1.229], [-8.027, 0.0, -1.229], [-2.007, 10.427, -1.229], [-4.013, 0.0, 1.229], [-6.02, 3.476, 1.229], [-2.007, 3.476, 1.229], [-4.013, 6.951, 1.229], [-6.02, -3.476, 1.229], [-8.027, 0.0, 1.229], [0.0, 0.0, 1.229], [-2.007, 1.158, 2.048], [-4.013, 4.634, 2.048], [-8.027, -2.317, 2.048], [-2.007, 8.11, 2.048], [-4.013, -2.317, 2.048], [-6.02, 1.158, 2.048], [-8.027, 4.634, 2.048], [-2.007, 1.158, 4.506], [-4.013, 4.634, 4.506], [-8.027, -2.317, 4.506], [-2.007, 8.11, 4.506], [-4.013, -2.317, 4.506], [-6.02, 1.158, 4.506], [-8.027, 4.634, 4.506], [-8.027, -4.634, 5.325], [-2.007, 5.793, 5.325], [-6.02, -1.158, 5.325], [-8.027, 2.317, 5.325], [-2.007, -1.158, 5.325], [-4.013, 2.317, 5.325], [-6.02, 5.793, 5.325], [-6.068, -1.071, 7.676], [-1.926, 5.846, 7.706], [-8.0, -4.616, 7.772], [-4.01, 2.291, 7.863], [-5.97, 5.832, 7.878], [-2.104, -1.246, 7.879], [-8.041, 2.254, 7.895], [-1.959, 3.521, 8.515], [-0.098, -0.009, 8.551], [-6.012, -3.377, 8.549], [-6.024, 3.496, 8.678], [-7.989, -0.034, 8.835], [-4.131, -0.026, 8.77], [-3.892, 6.833, 8.807], [-6.681, -2.083, 10.572], [-1.214, 4.622, 10.584], [-5.354, 0.014, 10.951], [-0.597, 0.004, 11.063], [-3.16, 6.084, 11.103], [-5.864, 3.536, 11.277], [-2.024, 0.705, 12.004], [-7.418, -5.854, 12.043], [-2.092, 8.996, 12.068], [-1.288, 3.499, 12.081], [-6.202, -2.968, 12.14], [-3.332, -2.407, 12.071], [-6.231, 5.134, 12.133], [-4.318, 2.97, 12.109], [-7.122, 2.542, 12.17], [-8.215, -0.288, 12.165], [-1.75, 7.22, 13.166], [-4.984, 6.48, 13.181], [-6.956, 0.732, 13.203], [-4.807, -1.838, 13.179], [-3.738, 1.28, 13.2], [-2.888, 4.024, 13.236], [-5.765, -4.519, 13.291], [-1.005, 1.927, 13.306], [-8.782, 2.892, 13.356], [-3.519, -0.5, 14.36], [-1.565, 5.347, 14.368], [-3.534, 7.621, 14.379], [-6.528, -1.055, 14.397], [-5.471, 1.779, 14.441], [-7.541, -3.971, 14.455], [-4.519, 4.709, 14.451], [-0.47, 0.127, 14.482], [-7.53, 4.141, 14.539], [-6.095, -2.826, 15.527], [-2.089, 8.744, 15.546], [-4.089, 2.93, 15.521], [-1.272, 3.544, 15.547], [-3.242, -2.281, 15.504], [-7.232, 2.308, 15.587], [-8.223, -0.414, 15.505], [-2.196, 0.76, 15.536], [-6.192, 5.407, 15.562], [-1.836, 7.043, 16.802], [-3.837, 1.25, 16.817], [-5.838, -4.52, 16.835], [-4.86, 6.481, 16.82], [-6.876, 0.648, 16.823], [-0.874, 1.848, 16.823], [-2.856, 4.139, 16.817], [-4.847, -1.648, 16.8], [-8.856, 2.952, 16.843], [-1.598, 5.341, 18.043], [-3.607, -0.458, 18.046], [-7.624, 4.179, 18.064], [-4.437, 4.796, 18.054], [-6.444, -1.0, 18.045], [-0.42, 0.168, 18.067], [-3.493, 7.522, 18.044], [-5.489, 1.726, 18.062], [-7.506, -4.071, 18.057], [-3.173, -2.224, 19.174], [-7.188, 2.422, 19.195], [-1.167, 3.566, 19.182], [-6.195, -2.812, 19.179], [-2.187, 8.798, 19.188], [-4.191, 2.981, 19.18], [-6.188, 5.301, 19.186], [-8.199, -0.479, 19.165], [-2.169, 0.661, 19.193], [-4.899, 6.485, 20.44], [-6.897, 0.686, 20.426], [-0.87, 1.848, 20.459], [-5.821, -4.518, 20.438], [-1.785, 7.104, 20.436], [-3.812, 1.256, 20.432], [-4.832, -1.707, 20.434], [-8.862, 2.952, 20.474], [-2.826, 4.099, 20.421]]}, "structure_relaxed_in_r2scan": {"lattice_angstrom": [[-2.007, 10.427, 0.0], [-8.027, -6.951, 0.0], [2.905, 2.527, 35.96]], "species": ["O", "O", "O", "O", "O", "O", "O", "O", "O", "Nb", "Nb", "Nb", "Nb", "Nb", "Nb", "Nb", "Nb", "Nb", "O", "O", "O", "O", "O", "O", "O", "O", "O", "Ge", "Ge", "Ge", "Ge", "Ge", "Ge", "Ge", "O", "Ge", "Ge", "Ge", "Ge", "Ge", "Ge", "Ge", "Ge", "Ge", "Ge", "Ge", "Ge", "Ge", "Ge", "Ge", "Ge", "Ge", "Ge", "Ge", "Ge", "Ge", "Ge", "Ge", "Ge", "Ge", "Ge", "Ge", "Ge", "Ge", "Ge", "Ge", "Ge", "Ge", "Ge", "Ge", "Ge", "Ge", "Ge", "Ge", "Ge", "Ge", "Ge", "Ge", "Ge", "Ge", "Ge", "Ge", "Ge", "Ge", "Ge", "Ge", "Ge", "Ge", "Ge", "Ge", "Ge", "Ge", "Ge", "Ge", "Ge", "Ge", "Ge", "Ge", "Ge", "Ge", "Ge", "Ge", "Ge", "Ge", "Ge", "Ge", "Ge", "Ge", "Ge", "Ge", "Ge", "Ge", "Ge", "Ge", "Ge", "Ge", "Ge", "Ge", "Ge", "Ge", "Ge", "Ge", "Ge", "Ge", "Ge", "O", "O", "O", "O", "O", "O", "O", "O", "O", "O", "Nb", "Nb", "Nb", "Nb", "Nb", "Nb", "Nb", "Nb", "Nb", "O", "O", "O", "O", "O", "O", "O", "O", "O", "Nb", "Nb", "Nb", "Nb", "Nb", "Nb", "Nb", "Nb", "Nb", "O", "O", "O", "O", "O", "O", "O", "O", "O", "Nb", "Nb", "Nb", "Nb", "Nb", "Nb", "Nb", "Nb", "Nb", "O", "O", "O", "O", "O", "O", "O", "O", "O", "Nb", "Nb", "Nb", "Nb", "Nb", "Nb", "Nb", "Nb", "Nb"], "cartesian_positions_angstrom": [[-4.403, 2.744, -14.511], [-1.42, 3.312, -14.527], [-7.433, 2.13, -14.496], [-6.391, -3.097, -14.501], [-6.432, 5.029, -14.492], [-8.425, -0.739, -14.501], [-2.416, 0.455, -14.498], [-2.378, 8.492, -14.456], [-3.408, -2.501, -14.443], [-0.966, 1.634, -13.31], [-7.055, 0.403, -13.27], [-3.094, 3.903, -13.229], [-5.067, 6.113, -13.244], [-6.118, -4.837, -13.207], [-2.1, 6.714, -13.2], [-9.044, 2.722, -13.176], [-5.123, -1.805, -13.227], [-4.158, 0.988, -13.219], [-0.779, -0.163, -12.427], [-6.866, -1.381, -12.297], [-3.89, -0.64, -12.257], [-1.648, 4.953, -12.273], [-7.743, -4.121, -12.238], [-5.804, 1.714, -12.215], [-7.618, 3.859, -12.196], [-4.833, 4.344, -12.202], [-3.76, 7.134, -12.112], [-8.09, -2.458, -11.254], [-6.091, 3.304, -11.286], [-8.751, 0.909, -11.244], [-4.823, -3.528, -11.131], [-2.706, 2.145, -11.09], [-1.694, -0.152, -10.811], [-4.581, 7.866, -10.606], [-0.094, 0.075, -10.04], [-8.086, 0.097, -8.867], [-8.038, -2.323, -8.005], [-2.04, 3.292, -8.808], [-5.88, -3.441, -8.777], [-4.041, -0.011, -8.857], [-6.051, 3.423, -8.636], [-3.989, 6.97, -8.429], [-0.038, 0.053, -8.254], [-6.019, 1.076, -7.856], [-3.972, 4.567, -7.887], [-7.993, 4.711, -7.805], [-4.007, -2.236, -7.727], [-1.95, 8.099, -7.721], [-2.158, 1.113, -7.689], [-8.027, -2.317, -5.325], [-2.007, 8.11, -5.325], [-6.02, 1.158, -5.325], [-8.027, 4.634, -5.325], [-2.007, 1.158, -5.325], [-4.013, 4.634, -5.325], [-4.013, -2.317, -5.325], [-6.02, -1.158, -4.506], [-8.027, 2.317, -4.506], [-4.013, 2.317, -4.506], [-6.02, 5.793, -4.506], [-8.027, -4.634, -4.506], [-2.007, 5.793, -4.506], [-2.007, -1.158, -4.506], [-6.02, -1.158, -2.048], [-8.027, 2.317, -2.048], [-4.013, 2.317, -2.048], [-6.02, 5.793, -2.048], [-8.027, -4.634, -2.048], [-2.007, 5.793, -2.048], [-2.007, -1.158, -2.048], [-4.013, 0.0, -1.229], [-6.02, 3.476, -1.229], [-2.007, 3.476, -1.229], [-4.013, 6.951, -1.229], [-6.02, -3.476, -1.229], [-8.027, 0.0, -1.229], [-2.007, 10.427, -1.229], [-4.013, 0.0, 1.229], [-6.02, 3.476, 1.229], [-2.007, 3.476, 1.229], [-4.013, 6.951, 1.229], [-6.02, -3.476, 1.229], [-8.027, 0.0, 1.229], [0.0, 0.0, 1.229], [-2.007, 1.158, 2.048], [-4.013, 4.634, 2.048], [-8.027, -2.317, 2.048], [-2.007, 8.11, 2.048], [-4.013, -2.317, 2.048], [-6.02, 1.158, 2.048], [-8.027, 4.634, 2.048], [-2.007, 1.158, 4.506], [-4.013, 4.634, 4.506], [-8.027, -2.317, 4.506], [-2.007, 8.11, 4.506], [-4.013, -2.317, 4.506], [-6.02, 1.158, 4.506], [-8.027, 4.634, 4.506], [-8.027, -4.634, 5.325], [-2.007, 5.793, 5.325], [-6.02, -1.158, 5.325], [-8.027, 2.317, 5.325], [-2.007, -1.158, 5.325], [-4.013, 2.317, 5.325], [-6.02, 5.793, 5.325], [-6.117, -1.079, 7.685], [-1.908, 5.832, 7.701], [-7.985, -4.6, 7.758], [-4.01, 2.269, 7.848], [-5.964, 5.839, 7.877], [-2.116, -1.256, 7.886], [-8.037, 2.218, 7.859], [-1.964, 3.487, 8.488], [-0.076, -0.012, 8.468], [-5.999, -3.384, 8.563], [-6.024, 3.481, 8.636], [-8.025, -0.022, 8.874], [-4.152, -0.042, 8.744], [-3.868, 6.816, 8.778], [-6.695, -2.1, 10.565], [-1.214, 4.547, 10.552], [-5.2, -0.078, 11.048], [-0.545, 0.0, 10.984], [-3.151, 6.028, 11.097], [-5.846, 3.496, 11.223], [-1.984, 0.673, 11.958], [-7.376, -5.873, 12.034], [-2.057, 8.972, 11.995], [-1.297, 3.434, 12.063], [-6.164, -2.99, 12.124], [-3.283, -2.463, 12.046], [-6.224, 5.085, 12.093], [-4.304, 2.933, 12.098], [-7.113, 2.502, 12.12], [-8.196, -0.367, 12.19], [-1.76, 7.187, 13.084], [-4.938, 6.405, 13.128], [-6.892, 0.695, 13.147], [-4.765, -1.866, 13.136], [-3.754, 1.184, 13.096], [-2.879, 4.023, 13.172], [-5.758, -4.58, 13.216], [-0.98, 1.861, 13.265], [-8.772, 2.848, 13.286], [-3.486, -0.546, 14.341], [-1.532, 5.284, 14.349], [-3.519, 7.574, 14.356], [-6.521, -1.121, 14.366], [-5.443, 1.749, 14.384], [-7.527, -4.026, 14.405], [-4.526, 4.645, 14.41], [-0.466, 0.064, 14.417], [-7.509, 4.086, 14.472], [-6.168, -2.86, 15.515], [-2.159, 8.72, 15.538], [-4.139, 2.905, 15.506], [-1.211, 3.536, 15.529], [-3.196, -2.313, 15.504], [-7.176, 2.304, 15.562], [-8.195, -0.537, 15.509], [-2.174, 0.633, 15.526], [-6.181, 5.288, 15.542], [-1.84, 6.987, 16.743], [-3.836, 1.187, 16.752], [-5.855, -4.596, 16.764], [-4.845, 6.415, 16.757], [-6.852, 0.599, 16.753], [-0.847, 1.787, 16.76], [-2.845, 4.091, 16.758], [-4.841, -1.702, 16.743], [-8.845, 2.911, 16.778], [-1.496, 5.255, 17.929], [-3.492, -0.545, 17.928], [-7.525, 4.09, 17.962], [-4.521, 4.654, 17.95], [-6.524, -1.128, 17.931], [-0.504, 0.029, 17.946], [-3.504, 7.568, 17.945], [-5.509, 1.776, 17.946], [-7.525, -4.023, 17.947], [-3.178, -2.293, 19.112], [-7.195, 2.354, 19.13], [-1.176, 3.51, 19.12], [-6.167, -2.868, 19.109], [-2.163, 8.734, 19.13], [-4.16, 2.92, 19.112], [-6.187, 5.248, 19.14], [-8.196, -0.534, 19.112], [-2.165, 0.616, 19.132], [-4.855, 6.414, 20.345], [-6.851, 0.615, 20.319], [-0.812, 1.785, 20.352], [-5.857, -4.598, 20.325], [-1.821, 7.009, 20.337], [-3.831, 1.184, 20.327], [-4.822, -1.719, 20.33], [-8.855, 2.923, 20.38], [-2.827, 4.073, 20.335]]}}], "notes_on_the_results": {"notes": ["at hole barriers under 0.02 eV the Fermi level is inside r²SCAN's own valence band, whose holes may hold the barrier up", "the search could add or remove atoms at the chemical potentials given, as if from a reservoir, and the interface energy includes what that gained; had the two crystals been their only source, with pure elements left over, the same cells would give 2.24 J/m², or less if those elements reacted in turn"]}, "run_times": ["structure search with the learned potential PET-MAD, 3 runs (194 to 221 atoms): 836 to 1,339 s each on 16 vCPUs (AMD EPYC).", "r²SCAN relaxation in our DFT code, 2 runs (194 to 198 atoms): 797 to 1,014 s each on 16 vCPUs (AMD EPYC).", "r²SCAN single point in our DFT code (194 atoms): 453 s on 60 vCPUs (AMD EPYC).", "r²SCAN single point in our DFT code (198 atoms): 265 s on 60 vCPUs (AMD EPYC)."]}